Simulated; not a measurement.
{"formula": "SrCaAg2As2", "space_group": "P-3m1", "property": "relaxed structure and formation energy", "method": {"name": "r²SCAN", "program": "dft", "known_error": "On compounds other than oxides and halides in our tests, it missed measured formation enthalpies by 0.06 eV per atom and volumes by 1.6% on average. Its competing phases and elements may have used any of our builds. Put on one zero, their energies agreed within 0.13 meV per atom in nine of ten, but about one magnetic run in fifty ended in another state."}, "notes": ["A learned potential took the relaxation's first steps, and DFT finished it. No distortion of lower symmetry was looked for, except any that an order of spins or orbitals brings, so the crystal may be unstable against one.", "The hull is built from a list of measured and predicted phases of these elements, in the same method. Most of those were relaxed by a learned potential and then loosely by DFT, which in a few left the potential's cell as it was.", "In our tests the cohesive energies of 22 transition metals missed by 0.4 eV per atom on average, and a compound carries its elements' errors in proportion.", "The formation energy is relative to fcc Sr (ferromagnetic in r²SCAN, unlike the real metal; the moments lower that metal by about 8 meV per Sr atom), fcc Ca, fcc Ag and black As (not its usual form).", "Our list of phases has no other structure of this formula, so none was compared."], "caution": "Some of these results are doubtful; see the notes after them.", "structure": {"cell": {"a": 4.499, "c": 8.063}, "sites": [["Sr", "1a", 0, 0, 0], ["Ca", "1b", 0, 0, 0.5], ["Ag", "2d", "1/3", "2/3", 0.2707], ["As", "2d", "1/3", "2/3", 0.7408]], "relaxed_in": "r²SCAN", "before_relaxation": {"source": "a calculated one from the Open Quantum Materials Database", "space_group": "P-3m1", "cell": {"a": 4.521, "c": 8.087}, "sites": [["Sr", "1a", 0, 0, 0], ["Ca", "1b", 0, 0, 0.5], ["Ag", "2d", "1/3", "2/3", 0.2676], ["As", "2d", "1/3", "2/3", 0.7415]]}}, "values": {"formation_energy_eV_per_atom": -0.893, "energy_above_hull_meV_per_atom": 19, "cohesive_energy_eV_per_atom": 3.45, "band_gap_eV": 0.1, "gap_is_direct": true, "least_direct_gap_eV": 0.1, "density_g_per_cm3": 5.79, "volume_Å3_per_atom": 23.56, "magnetic_order": "none", "dimensions_of_bonding": 3, "is_polar": false, "nearest_neighbours_Å": {"Ag–As": 2.6, "Ca–Ag": 3.19, "Sr–As": 3.33}, "neighbours": {"Sr": "6 As at 3.33 Å [SrAs₆ octahedron, angles 85 to 95°]", "Ca": "6 Ag at 3.19 Å and 6 As at 3.24 Å [CaAs₆ octahedron]", "Ag": "3 As at 2.60 Å and 3 Ca at 3.19 Å [AgAs₃ trigonal plane]", "As": "3 Ag at 2.60 Å, 3 Ca at 3.24 Å and 3 Sr at 3.33 Å"}, "shortest_distances_of_other_pairs_Å": {"Sr–Ag": 3.39}, "lowest_mixture_of_other_formulas": [{"formula": "CaAgAs", "space_group": "P-62m", "share_of_atoms": 0.5, "formation_energy_eV_per_atom": -0.902, "structure_is_from": "the Materials Project"}, {"formula": "SrAgAs", "space_group": "P6_3/mmc", "share_of_atoms": 0.5, "formation_energy_eV_per_atom": -0.923, "structure_is_from": "the Materials Project"}], "energy_above_that_mixture_meV_per_atom": 19}, "notes_on_the_results": {"notes": ["With a gap as narrow as this crystal's, r²SCAN can put the wrong valley lowest, as it does in Ge.", "Through its 6 As, Sr shares faces with 2 Ca, edges with 6 Sr and 6 Ag, and corners with 12 Ca and 6 Ag. Through its 6 As, Ca shares faces with 2 Sr, edges with 6 Ca and 6 Ag, and corners with 12 Sr and 6 Ag. Through its 3 As, Ag shares edges with 3 Sr and 3 Ca, and corners with 3 Sr, 3 Ca and 6 Ag (Ag–As–Ag 120°).", "No lower state came from starting with parallel spins.", "The band gap is direct, at Γ.", "In r²SCAN, a gap as narrow as this crystal's is often half the real one, or less."]}, "run_times": {"relaxation_and_ground_state": ["The learned potential PET-MAD, first guess at the structure, which DFT may not use (6 atoms): 18 s on 4 vCPUs (AMD EPYC).", "r²SCAN single point, 5 runs (6 atoms): from 9 s (75 k-points, spin-polarised) to 15 s (726 k-points) on 4 vCPUs (AMD EPYC), summing to 56 s.", "r²SCAN relaxation, 2 runs (6 atoms): 10 s (196 k-points, 4 steps) and 15 s (320 k-points, 3 steps) on 4 vCPUs (AMD EPYC).", "r²SCAN single point with band energies, 3 runs (6 atoms, 375 k-points): from 12 s (bands at 4 k-points) to 24 s (bands at 208 k-points) on 4 vCPUs (AMD EPYC), summing to 50 s.", "Together these used 9.9 vCPU-minutes."]}}